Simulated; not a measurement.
{"property": "adsorption energy", "adsorbate": "AlMe2Cl", "adsorbate_name": "chlorodimethylaluminium", "adsorbate_formula": "C2H6AlCl", "surface": "Mo(110), with half a layer of O in threefold hollows (2×1)", "series": ["Adsorption of the methylaluminium chlorides on Mo(110), with half a layer of O in threefold hollows (2×1), changing the number of Cl", "Adsorption of compounds of Al on Mo(110), with half a layer of O in threefold hollows (2×1), changing the ligands", "Adsorption of AlMe2Cl on metals with adsorbed O, changing the metal, with its usual cover of O", "Adsorption of AlMe2Cl on the metals, nitrides and oxides that meet in selective deposition, changing the surface"], "definition": "The energy of the slab with one adsorbate, less those of the relaxed clean slab and the free adsorbate, so that a negative one means binding. It has no zero-point, thermal or spin–orbit term.", "method": "Plane-wave PAW DFT, with a dipole correction and Gaussian smearing of 0.2 eV, extrapolated to none. r²SCAN+rVV10 relaxed the slabs at a cutoff of 570 eV with a Γ-centred 3×3 mesh. rev-vdW-DF2 and vdW-DF2 each relaxed the lowest structure and its references again, with no search of its own (so a looser form may be lower in it) and with the slab scaled to its own lattice, at 510 eV (570 for vdW-DF2). The free adsorbate is in a box, at Γ with 0.01 eV of smearing, relaxed from a conformer that the learned potential OrbMol chose. The DFT code's cutoffs are the middle of a smooth edge, and its single points have its search for lower electronic states. The slab's runs have no spin.", "slab": "The slab was cut from the bulk crystal, with 4 atomic layers. The lowest 2 are held at the bulk's places. Its cell has 64 Mo and 8 O, and one adsorbate on one side, which is 0.89 per nm².", "search": "The learned potential PET-MAD with D3 and another learned potential proposed poses from 240 starts and 48 further moves. DFT took a few steps in 13 trials, and went on to relax 7. The search was for the whole molecule, and didn't look for its reactions, whose products may lie much lower. Starts were put in contact, so a barrier may lie between the gas and a structure here.", "known_errors": "This sort of face wasn't checked against measurements. On others r²SCAN+rVV10 mostly bound small adsorbates too strongly, with mean errors of 23% for atoms, radicals and CO on bare metals, 31% for other molecules there and 41% on bare conducting compounds. Against the RPA on its own structures, on Cu, Ru, Mo and TiN, r²SCAN+rVV10 bound molecules more strongly by 0.42 eV on average (44%, in 38 cases), and atoms and radicals by 0.45 eV (12%, in 17). rev-vdW-DF2 did so by 21% and 13%. In 70 random cases, two searches that were at least as thorough as this one differed by over 0.05 eV in five (by up to 1.2 eV, or about 50%), and in a sixth only one of them found a minimum with the molecule whole. So a lower structure is missed in a few per cent or more. In 25 cases, 1.3 to 2 times the area moved the energy by 0.02 eV on average (1%), and 0.19 at most. On ten metallic faces two more held layers moved CO's and O's energies by 0.06 eV on average (2%), and by 0.13 at most.", "notes": ["The pattern of O is borrowed from W(110).", "The energies count from a single molecule, but its vapour can be largely dimers or larger clusters, from which it would bind less strongly."], "adsorption_energy_eV": {"r²SCAN+rVV10": -2.13, "rev-vdW-DF2": -1.86, "vdW-DF2": -1.55}, "agreement": "The 3 functionals agree on the sign. They span 0.58 eV, or 27% of r²SCAN+rVV10's value.", "the_same_from_half_of_[AlMe2Cl]2_eV": {"r²SCAN+rVV10": -1.41, "rev-vdW-DF2": -1.22, "vdW-DF2": -1.02}, "lower_product_from_another_start": {"about": "So in r²SCAN+rVV10 the whole adsorbate is at best metastable. The barrier to this wasn't calculated and may be high, and other products may lie lower.", "binding": "It is split into CH3AlCl (bonded to the surface's Mo and O) and CH3 (bonded to the surface's Mo). Within the adsorbate 1 Al–C bond opened.", "energy_from_the_same_zero_eV": {"r²SCAN+rVV10": -2.75, "rev-vdW-DF2": -2.41, "vdW-DF2": -1.83}}, "log10_of_the_desorption_rate_per_s": {"about": "Only an estimate, which takes the binding energy for the barrier. Its prefactor of 1e16 per second is assumed, and could be off by two or three powers of ten. Each 0.1 eV of error in the energy is about another, and r²SCAN+rVV10 mostly binds too strongly, so the true rate is probably higher, and may lie outside the range. A reaction may come first.", "150 °C": {"r²SCAN+rVV10": -9, "range_over_the_functionals": [-9, -2]}, "300 °C": {"r²SCAN+rVV10": -3, "range_over_the_functionals": [-3, 2]}}, "in_r²SCAN+rVV10": {"geometry": {"about": "A bond here is a distance within 0.4 Å of the sum of two covalent radii, or 0.3 Å with H.", "binding": "Its Al is bonded to 1 O of the surface; its Cl is bonded to 2 Mo of the surface.", "bonds_to_the_surface": {"adsorbate Al (which had bonds to 2 C and 1 Cl) to surface O (which had bonds to 3 Mo)": {"ang": [1.83], "bond_index_ICOBI": [0.53]}, "adsorbate Cl (which had bonds to 1 Al) to surface Mo (which had 1 O among its neighbours)": {"ang": [2.61], "bond_index_ICOBI": [0.26]}, "adsorbate Cl (which had bonds to 1 Al) to surface Mo (which had 2 O among its neighbours)": {"ang": [2.64], "bond_index_ICOBI": [0.23]}}, "height_of_its_lowest_Cl_over_the_outermost_O_ang": 1.15, "its_most_changed_bonds_free_and_adsorbed_ang": {"Al–Cl": [[2.112, 2.433]]}, "angles_free_and_adsorbed_deg": {"at its bonded Al": [[116.4, 116.5, 127.1], [101.6, 107.9, 126.7]]}, "largest_move_in_the_slab_but_for_H_ang": {"O": 0.16}, "shortest_distance_to_its_periodic_images_ang": 6.33}, "parts_of_the_energy_eV": {"straining_the_slab": 0.32, "straining_the_adsorbate": 1.0, "between_its_periodic_images_without_the_slab": -0.02, "joining_the_two_in_those_shapes": -3.43}, "rVV10's_term_within_the_whole_eV": -0.49, "bader_charges_e": {"net_on_the_adsorbate's_atoms": 0.2, "at_its_closest_bonds_before_and_after": {"adsorbate Al (which had bonds to 2 C and 1 Cl)": [2.36, 2.41], "surface O (which had bonds to 3 Mo)": [-1.09, -1.37], "surface Mo (which had 1 O among its neighbours)": [0.37, 0.52], "adsorbate Cl (which had bonds to 1 Al)": [-0.85, -0.7]}}, "dipole_of_the_free_adsorbate_debye": 2.09, "work_function_clean_and_covered_eV": [5.17, 4.95], "d_band_centre_of_the_clean_site_from_the_fermi_level_eV": {"Mo": -0.37}, "other_relaxed_structures": [{"binding": "Its Al is bonded to 1 O of the surface; its Cl is bonded to 3 Mo of the surface.", "closest_bonds": ["adsorbate Al (which had bonds to 2 C and 1 Cl) to surface O (which had bonds to 3 Mo), 1.82 Å", "adsorbate Cl (which had bonds to 1 Al) to surface Mo (which had 1 O among its neighbours), 2.65 Å"], "energy_from_the_same_zero_eV": -2.08}], "structure": {"about": "In Å, from the slab's nearest atom, with z along the outward normal.", "cell_ang": [[10.891, 0.0, 0.0], [-3.63, 10.268, 0.0], [0.0, 0.0, 29.0]], "adsorbate": ["Al 0.44 0.27 1.76", "C -1.05 1.02 2.74", "H -1.95 0.40 2.61", "H -1.31 2.02 2.39", "H -0.86 1.08 3.82", "C 1.75 -1.00 2.43", "H 1.32 -1.99 2.58", "H 2.15 -0.66 3.39", "H 2.61 -1.13 1.76", "Cl 1.86 2.10 1.02"], "nearest_atoms_of_the_slab": ["O 0.00 0.00 0.00", "Mo 3.13 1.73 -1.23", "O -0.97 2.65 -0.15", "Mo 0.51 1.73 -1.22", "O 0.87 -2.52 -0.16", "O 4.60 2.65 -0.12", "Mo 1.39 -0.89 -1.28", "Mo 2.18 4.39 -1.35", "Mo 3.99 -0.75 -1.33", "O 5.44 0.06 -0.15", "O 3.62 5.19 -0.16", "Mo -1.47 -0.75 -1.34", "Mo 2.32 -3.44 -1.27", "Mo -2.34 1.79 -1.34", "Mo -0.42 4.27 -1.28"]}}, "as_the_other_functionals_relaxed_it": {"rev-vdW-DF2": {"lattice_longer_by_percent": 0.1, "bond_from_its_Al_to_O_ang": 1.85}, "vdW-DF2": {"lattice_longer_by_percent": 2.7, "bond_from_its_Al_to_O_ang": 1.87}}, "orbital_levels_from_the_vacuum_eV": {"about": "An empty level within 1.2 eV of the vacuum is left out.", "r²SCAN+rVV10": {"free_adsorbate": {"highest_filled": -6.88}}}, "runs_below": "They are those on the slab with its adsorbate, and any that ran out of memory. The references' had like inputs, and are left out with their warnings. The first steps were stopped after six on purpose, which the DFT code can call a failure.", "run_times": ["relaxations with a learned potential, and not DFT (82 atoms): 36 s on one shared H100.", "search for poses with the learned potential PET-MAD-S 1.6.0 and D3 (82 atoms): 1,015 s on 16 vCPUs (AMD EPYC).", "r²SCAN+rVV10 first steps from several poses in the DFT code, 4 runs (82 atoms): 1,435 to 2,175 s each on 8 vCPUs (AMD EPYC).", "r²SCAN+rVV10 relaxation, 7 runs (82 atoms): 223 to 1,660 s each on 8 vCPUs (AMD EPYC).", "r²SCAN+rVV10 single point, 4 runs (82 atoms): 281 to 549 s each on 16 vCPUs (AMD EPYC).", "run in the DFT code that needed more memory, 4 runs: 62 to 353 s each on 8 vCPUs (AMD EPYC).", "rev-vdW-DF2 relaxation, 2 runs (82 atoms): 452 to 1,106 s each on 8 vCPUs (AMD EPYC).", "rev-vdW-DF2 single point, 2 runs (82 atoms): 73 to 96 s each on 16 vCPUs (AMD EPYC).", "vdW-DF2 relaxation, 2 runs (82 atoms): 520 to 1,076 s each on 16 vCPUs (AMD EPYC).", "vdW-DF2 single point, 2 runs (82 atoms): 103 to 160 s each on 16 vCPUs (AMD EPYC)."]}